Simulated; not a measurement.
{"formula": "K3I2Br", "space_group": "P-3m1", "property": "band gap", "method": {"name": "HSE06, without phonons or spin–orbit coupling, but for the values that name the coupling", "program": "dft", "known_error": "In our tests on ten ionic halides to which it gave 4 to 6 eV, HSE06 was 1.1 to 2.6 eV narrower than the measured band gap."}, "notes": ["The change that spin–orbit coupling makes to the gap is from HSE06 made self-consistent with it."], "values": {"band_gap_eV": 4.94, "gap_type": "direct", "valence_top_at": "Γ", "conduction_bottom_at": "Γ", "least_direct_gap_eV": 4.94, "band_gap_with_spin_orbit_eV": 4.6, "least_direct_gap_with_spin_orbit_eV": 4.6}, "structure": {"cell": {"a": 4.842, "c": 11.87}, "sites": [["K", "1a", 0, 0, 0], ["K", "2d", "1/3", "2/3", 0.3495], ["I", "2d", "1/3", "2/3", 0.8252], ["Br", "1b", 0, 0, 0.5]], "relaxed_in": "r²SCAN+rVV10", "starting_structure": "a calculated one from the Materials Project"}, "ground_state": {"method": "r²SCAN+rVV10", "program": "dft", "energy_above_hull_meV_per_atom": 5, "band_gap_eV": 4.45, "band_gap_with_spin_orbit_eV": 4.14, "magnetic_order": "none"}, "run_times": {"this_property": ["HSE06 single point with band energies (6 atoms, 36 k-points, bands at 2 k-points): 8 s on 16 vCPUs (AMD EPYC).", "HSE06 single point (6 atoms, 36 k-points): 5 s on 16 vCPUs (AMD EPYC).", "HSE06+SOC single point (6 atoms, 36 k-points): 35 s on 16 vCPUs (Intel Xeon).", "Together these used 13 vCPU-minutes."]}}